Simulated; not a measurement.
{"formula": "Si2CN4", "space_group": "Aea2", "property": "a dopant's or impurity's charge states, levels and formation energy", "of": {"defect": "Li on Si's site"}, "series": ["Guests on Si's site in Si2CN4 (Aea2)", "Li on Si's site in different crystals"], "results": {"r²SCAN": {"method": {"name": "r²SCAN supercell at one k-point, searched from several starting structures in PBEsol, corrected for its size, and set against HSE06's band edges, with the energies of the states that are stable or nearly so from a larger supercell of 168 atoms", "program": "VASP 6.6.1 for the supercells and the alignment of the band edges, and our DFT code for the host's permittivities, gap in HSE06 and competing phases, with our own scripts for the search, the relaxations and the size correction", "known_error": "As it's run here, against 16 measured levels of s and p elements on a site (12 in Si or Ge), this method was 0.09 eV off on average, or 7% of the gap (34% at worst), where guessing mid-gap is 31% off. That passed our mark. It gave no value for 2 more. The tests of the method as it's run here weren't blind: the calculation, and our rules for which values count, were refined after results on those cases had been seen, though nothing was fitted to them. Localised holes have come out as much as 0.8 eV too deep, which for Zn in Ga₂O₃ was 108% of the measured depth. Formation energies were checked only for 8 interstitial 3d metals in Si, and were 0.43 eV (16%) from measured ones on average, and mostly too low.", "formation_energies": "They are VASP's, all lowered by 0.05 eV, which is our DFT code's difference from it on single points at a charge of −3, each with its own elements. That is because VASP's PAW files here are lighter."}, "values": {"host_band_gap_in_HSE06_eV": 5.77, "stable_charges": null, "transition_levels": [{"charges": "0/-1", "above_valence_band_eV": null, "below_conduction_band_eV": null}, {"charges": "-1/-2", "above_valence_band_eV": null, "below_conduction_band_eV": null}, {"charges": "-2/-3", "rests_on": "the carrier's orbital in the distorted cell without it, which avoids self-interaction", "above_valence_band_eV": 3.41, "below_conduction_band_eV": 2.36, "kind": "hole localised at the defect"}], "formation_energy_with_fermi_level_at_valence_band_top_eV": {"0": null, "-1": 7.47, "-2": 9.22, "-3": 12.63}, "formation_energy_with_fermi_level_in_mid_gap_eV": 3.45, "growth_for_these_energies": {"chemical_potentials_from_elements_at_0_K_eV": {"Li": -1.95, "Si": -2.98}, "in_equilibrium_with": ["the phases into which the crystal would decompose, in its place", "solid Si₃N₄ from the Materials Project", "solid LiSi₂N₃ from the Materials Project"]}, "unpaired_electrons": {"-1": 0, "-2": 1, "-3": 0}, "capture_of_a_carrier": {"charge_before": -2, "captures": "electron", "zero_phonon_line_eV": 2.36, "relaxation_energy_eV": 0.74, "mean_phonon_energy_meV": 111, "huang_rhys_factor": 6.7, "classical_barrier_to_nonradiative_capture_eV": 0.89, "emission_peak_if_radiative_eV": 1.62, "emission_width_at_300_K_eV": 0.69}}, "bader_charges": {"method": "Bader's partition of r²SCAN's density in our DFT code, on VASP's structures and spins, in units of e. They are usually much smaller than formal charges.", "by_the_cell's_charge": {"+3": {"guest": 0.91, "atom_that_it_replaces": 3.25, "nearest_neighbours": [{"element": "N", "count": 3, "mean_charge": -1.72, "in_the_perfect_crystal": -1.81}]}, "−1": {"guest": 0.88, "atom_that_it_replaces": 3.25, "nearest_neighbours": [{"element": "N", "count": 4, "mean_charge": -1.81, "in_the_perfect_crystal": -2.26}]}, "−3": {"guest": 0.88, "atom_that_it_replaces": 3.25, "nearest_neighbours": [{"element": "N", "count": 4, "mean_charge": -2.14, "in_the_perfect_crystal": -2.26}]}}}, "second_code": {"method": "Our DFT code repeated the stable states in r²SCAN as single points on VASP's structures and spins, with its own PAW files and its own energies of the elements. It then searched each for a lower electronic state, with the spin free and the atoms held. The structures, the band edges, any change in a larger supercell and any hydrogen-like estimate are taken from the first calculation, so those aren't checked. For a localised carrier only the closed shell at its structure was repeated, since its energy is taken from that.", "levels_above_valence_band": {"(−2/−3)": {"VASP_eV": 3.41, "dft_eV": 3.41, "difference_as_percent_of_the_gap": 0.0}}, "formation_energy_from_the_elements_in_mid_gap": {"VASP_eV": 4.53, "dft_eV": 4.48, "difference_as_percent": -1.1}, "search_by_charge": {"+3": "It found no state more than 0.05 eV lower.", "−1": "It found no state more than 0.05 eV lower.", "−3": "It found no state more than 0.05 eV lower."}}}, "HSE06": {"method": {"name": "HSE06 supercell at one k-point, with the atoms relaxed from where r²SCAN left them after a search in PBEsol, and corrected for its size, with r²SCAN's changes of energy in a larger supercell of 168 atoms", "program": "Our DFT code, after the semilocal runs in VASP 6.6.1, with our own scripts for the search, the relaxations and the size correction", "known_error": "As it's run here, against 18 measured levels of s and p elements on a site (13 in Si or Ge), this method was 0.08 eV off on average, or 9% of the gap (36% at worst), and mostly too high, where guessing mid-gap is 32% off. That passed our mark. The tests of the method as it's run here weren't blind: the calculation, and our rules for which values count, were refined after results on those cases had been seen, though nothing was fitted to them. It usually binds a localised hole less deeply than the study in r²SCAN does."}, "values": {"host_band_gap_eV": 5.78, "stable_charges": null, "transition_levels": [{"charges": "+3/-1", "above_valence_band_eV": null, "below_conduction_band_eV": null}, {"charges": "-1/-3", "above_valence_band_eV": 2.56, "below_conduction_band_eV": 3.22}]}}, "DD-RSH-CAM": {"method": {"name": "DD-RSH-CAM supercell at one k-point, with the atoms relaxed from where r²SCAN left them after a search in PBEsol, and from its own state with a further hole, and corrected for its size, with r²SCAN's changes of energy in a larger supercell of 168 atoms", "program": "Our DFT code, after the semilocal runs in VASP 6.6.1, with our own scripts for the search, the relaxations and the size correction", "known_error": "As it's run here, against 16 measured levels of s and p elements on a site (13 in Si or Ge), this method was 0.10 eV off on average, or 10% of the gap (42% at worst), and mostly too high, where guessing mid-gap is 31% off. That passed our mark. It gave no value for 2 more. The tests of the method as it's run here weren't blind: the calculation, and our rules for which values count, were refined after results on those cases had been seen, though nothing was fitted to them. Localised holes have come out over 1 eV too deep, which for Li in MgO is over 150% of the measured depth."}, "values": {"host_band_gap_eV": 7.46, "stable_charges": [3, 0, -1, -2, -3], "further_charges_may_be_stable": true, "transition_levels": [{"charges": "+3/0", "above_valence_band_eV": 2.16, "below_conduction_band_eV": 5.3}, {"charges": "0/-1", "above_valence_band_eV": 2.45, "below_conduction_band_eV": 5.01}, {"charges": "-1/-2", "above_valence_band_eV": 2.93, "below_conduction_band_eV": 4.53}, {"charges": "-2/-3", "above_valence_band_eV": 3.55, "below_conduction_band_eV": 3.9}], "capture_of_a_carrier": {"charge_before": -2, "captures": "electron", "zero_phonon_line_eV": 3.9, "relaxation_energy_eV": 0.82, "mean_phonon_energy_meV": 115, "huang_rhys_factor": 7.1, "classical_barrier_to_nonradiative_capture_eV": 2.92, "emission_peak_if_radiative_eV": 3.09, "emission_width_at_300_K_eV": 0.73}}}}, "agreement": "This defect has no settled list of stable charges in r²SCAN or HSE06, so the functionals aren't compared on those, or on whether it has donor or acceptor levels. The one level that can be compared is (−2/−3): r²SCAN and DD-RSH-CAM put it 59% and 48% of the way up their gaps, and differ by 11% of the gap. Levels that aren't settled in r²SCAN and HSE06 are left out of this comparison, and may differ more. These results aren't independent: the hybrids start from r²SCAN's structures and spins, from each other's, or from their own with a further hole, and try no other charge, and r²SCAN takes HSE06's band edges. At a charge of −1 their spins differ, with a net moment of 0 μB in r²SCAN, 0 μB in HSE06 and 2 μB in DD-RSH-CAM.", "formation_energy_from_the_elements_in_mid_gap": {"about": "The guest comes from its element at 0 K, and any atom that it replaces returns to its own, so no compound limits their chemical potentials. The Fermi level is in the middle of HSE06's gap, and each method has its own lowest charge there. The elements have r²SCAN's structures and magnetic orders in each method, but for weak moments and moves worth under 0.05 eV, and any change that r²SCAN found in a larger supercell is added in each, unless the notes on HSE06 say otherwise. Unless it's noted otherwise, the r²SCAN and rev-vdW-DF2 values are VASP's, shifted by our DFT code's difference from it on single points in r²SCAN. The HSE06 value comes from the same code and supercells as its levels, with no dispersion forces. The rev-vdW-DF2 value comes from single points in VASP on r²SCAN's structures and spins, at each charge within 0.5 eV of the lowest in r²SCAN. HSE06's and rev-vdW-DF2's formation energies haven't been checked against measurements.", "r²SCAN": {"program": "VASP, shifted towards our DFT code", "charge": -2, "energy_eV": 4.48}, "HSE06": {"no_value": "It isn't settled in this method."}, "rev-vdW-DF2": {"no_value": "In r²SCAN the state in mid-gap has a localised carrier that this functional isn't expected to hold, so it wasn't run."}}, "explaining_quantities": {"about": "These are for the first supercell, and the charges that came out stable, except those whose energy is only an estimate. Each functional relaxes from the last one's structure, and stops once it's predicted to gain under 8 meV more (16 in r²SCAN, after its first step), so distances may be a few hundredths of an Å off its own minimum, or still the last one's. One k-point can split bonds that should be equal, by as much as 6% for a soft centre in a narrow gap, and so a splitting of that size doesn't show a real distortion. A guest's move off its site may be false too. Orbitals are Kohn–Sham ones at the supercell's one k-point, which misses the band edges, and count from that functional's own valence-band top with no correction for the cell's charge, so they aren't transition levels. The nearest atoms needn't all be bonded.", "host_band_edges_on_r²SCAN's_structure_with_the_mean_potentials_aligned": {"r²SCAN": {"valence_band_top_eV": 0.0, "conduction_band_bottom_eV": 4.94}, "HSE06": {"valence_band_top_eV": -0.61, "conduction_band_bottom_eV": 5.17}}, "host_static_permittivity_in_r²SCAN_principal_values": [5.0, 5.1, 8.9], "r²SCAN": {"moments_and_shares": "within VASP's atomic spheres", "nearest_atoms_of_the_replaced_atom_Å": {"N": [1.69, 1.72, 1.73, 1.73]}, "by_charge": {"+3": {"is_settled": false, "nearest_atoms_Å": {"N": [1.86, 2.12, 2.19], "C": [2.66]}, "guest_off_its_site_Å": 2.77, "largest_move_of_a_host_atom_Å": 1.88, "the_cell's_moment_μB": 0, "highest_filled_orbital": {"eV": 1.22, "percent_on_the_guest": 1}, "lowest_empty_orbital": {"eV": 2.4, "percent_on_the_guest": 0}}, "-1": {"is_settled": false, "nearest_atoms_Å": {"N": [1.86, 1.88, 2.07, 2.07]}, "guest_off_its_site_Å": 0.23, "largest_move_of_a_host_atom_Å": 1.54, "the_cell's_moment_μB": 0, "highest_filled_orbital": {"eV": 0.55, "percent_on_the_guest": 1}, "lowest_empty_orbital": {"eV": 4.35, "percent_on_the_guest": 1}}, "-2": {"is_settled": false, "nearest_atoms_Å": {"N": [1.93, 1.93, 1.98, 2.06]}, "guest_off_its_site_Å": 0.14, "largest_move_of_a_host_atom_Å": 0.73, "percent_of_the_trapped_carrier_on_the_guest": 0}, "-3": {"is_settled": false, "nearest_atoms_Å": {"N": [1.97, 1.97, 1.98, 2.04]}, "guest_off_its_site_Å": 0.23, "largest_move_of_a_host_atom_Å": 0.82, "the_cell's_moment_μB": 0, "highest_filled_orbital": {"eV": 0.95, "percent_on_the_guest": 0}, "lowest_empty_orbital": {"eV": 5.12, "percent_on_the_guest": 0}}}}, "HSE06": {"moments_and_shares": "Hirshfeld's and Voronoi's, in our DFT code", "nearest_atoms_of_the_replaced_atom_Å": {"N": [1.69, 1.72, 1.73, 1.73]}, "by_charge": {"+3": {"is_settled": false, "nearest_atoms_Å": {"N": [1.85, 2.12, 2.19], "C": [2.63]}, "guest_off_its_site_Å": 2.79, "largest_move_of_a_host_atom_Å": 1.91, "the_cell's_moment_μB": 0, "highest_filled_orbital": {"eV": 1.27, "percent_on_the_guest": 1}, "lowest_empty_orbital": {"eV": 3.58, "percent_on_the_guest": 0}}, "-1": {"is_settled": false, "nearest_atoms_Å": {"N": [1.84, 1.86, 2.06, 2.07]}, "guest_off_its_site_Å": 0.22, "largest_move_of_a_host_atom_Å": 1.52, "the_cell's_moment_μB": 0, "highest_filled_orbital": {"eV": 0.55, "percent_on_the_guest": 2}, "lowest_empty_orbital": {"eV": 5.46, "percent_on_the_guest": 1}}, "-3": {"is_settled": false, "nearest_atoms_Å": {"N": [1.96, 1.97, 1.97, 2.03]}, "guest_off_its_site_Å": 0.23, "largest_move_of_a_host_atom_Å": 0.8, "the_cell's_moment_μB": 0, "highest_filled_orbital": {"eV": 0.96, "percent_on_the_guest": 1}, "lowest_empty_orbital": {"eV": 6.01, "percent_on_the_guest": 0}}}}, "DD-RSH-CAM": {"moments_and_shares": "Hirshfeld's and Voronoi's, in our DFT code", "nearest_atoms_of_the_replaced_atom_Å": {"N": [1.69, 1.72, 1.73, 1.73]}, "by_charge": {"+3": {"nearest_atoms_Å": {"N": [1.83, 2.13, 2.19], "C": [2.58]}, "guest_off_its_site_Å": 2.85, "largest_move_of_a_host_atom_Å": 1.92, "the_cell's_moment_μB": 0, "highest_filled_orbital": {"eV": 1.32, "percent_on_the_guest": 1}, "lowest_empty_orbital": {"eV": 5.34, "percent_on_the_guest": 0}}, "0": {"nearest_atoms_Å": {"N": [1.87, 1.94, 1.98, 1.99]}, "guest_off_its_site_Å": 0.16, "largest_move_of_a_host_atom_Å": 0.68, "the_cell's_moment_μB": 3, "moment_on_the_guest_μB": 0.03, "highest_filled_orbital": {"eV": 0.53, "percent_on_the_guest": 1}, "lowest_empty_orbital": {"eV": 3.48, "percent_on_the_guest": 1}}, "-1": {"nearest_atoms_Å": {"N": [1.9, 1.92, 1.98, 2.02]}, "guest_off_its_site_Å": 0.18, "largest_move_of_a_host_atom_Å": 0.65, "the_cell's_moment_μB": 2, "moment_on_the_guest_μB": 0.02, "highest_filled_orbital": {"eV": 0.62, "percent_on_the_guest": 1}, "lowest_empty_orbital": {"eV": 3.48, "percent_on_the_guest": 1}}, "-2": {"nearest_atoms_Å": {"N": [1.91, 1.91, 1.94, 2.1]}, "guest_off_its_site_Å": 0.1, "largest_move_of_a_host_atom_Å": 0.68, "the_cell's_moment_μB": 1, "moment_on_the_guest_μB": 0.01, "highest_filled_orbital": {"eV": 0.65, "percent_on_the_guest": 1}, "lowest_empty_orbital": {"eV": 3.5, "percent_on_the_guest": 1}}, "-3": {"nearest_atoms_Å": {"N": [1.96, 1.96, 1.97, 2.0]}, "guest_off_its_site_Å": 0.18, "largest_move_of_a_host_atom_Å": 0.7, "the_cell's_moment_μB": 0, "highest_filled_orbital": {"eV": 1.01, "percent_on_the_guest": 1}, "lowest_empty_orbital": {"eV": 7.68, "percent_on_the_guest": 0}}}}}, "structure": {"host": {"relaxed_in": "r²SCAN", "relaxed_by": "our DFT code", "cell": {"a": 5.467, "b": 13.926, "c": 4.85}, "sites": [["Si", "8b", 0.097, 0.2023, 0], ["C", "4a", 0, 0, 0.0491], ["N", "8b", 0.0282, 0.0856, 0.0553], ["N", "8b", 0.1257, 0.228, 0.6543]], "starting_structure": "a calculated one from the Materials Project"}, "defect_in_r²SCAN": {"supercell_vectors_Å": [[10.935, 0.0, 0.0], [5.467, -6.963, -7.274], [5.467, 6.963, -7.274]], "the_16_nearest_atoms_from_the_guest_by_charge_Å": {"+3, not settled": [["N", 0.86, -0.64, 1.53], ["N", -2.11, -0.25, -0.02], ["N", 0.65, -0.3, -2.07], ["C", -2.21, -1.48, -0.03], ["C", 0.69, -1.68, 2.08], ["C", 0.41, -1.47, -2.35], ["N", -1.54, 2.42, 0.48], ["N", -0.28, 2.28, -1.92], ["Si", -2.74, 1.31, -0.21], ["Si", 1.0, 1.31, -2.56], ["N", 1.15, 2.1, 2.38], ["Si", -0.61, 3.35, -0.64], ["N", -2.24, -2.68, -0.01], ["N", 3.56, -0.45, -0.55], ["N", 2.51, 1.79, -1.92], ["N", 0.13, -2.62, -2.55]], "-1, not settled": [["N", 1.75, 0.23, 0.58], ["N", -1.19, 1.31, 0.63], ["N", -0.38, -1.44, -1.43], ["N", 0.23, -0.3, -2.04], ["C", -0.3, -2.6, -1.01], ["Si", 1.77, -0.01, 2.2], ["Si", -0.97, 1.47, 2.26], ["Si", -0.9, 1.05, -2.58], ["Si", -2.6, 1.45, -0.19], ["N", 0.27, 0.45, 2.99], ["Si", 2.82, 1.24, -0.14], ["N", -2.42, 0.86, -1.84], ["Si", 1.92, -0.22, -2.65], ["N", -0.24, 2.61, -2.28], ["N", 2.97, 0.91, -1.85], ["N", 2.0, -1.68, 2.64]], "-2, not settled": [["N", 1.77, 0.26, 0.73], ["N", 0.26, 0.18, -1.91], ["N", -1.17, 1.41, 0.76], ["N", -0.89, -1.79, 0.51], ["Si", -0.87, 1.25, -2.44], ["Si", 1.77, 0.07, 2.35], ["Si", -0.99, 1.46, 2.39], ["Si", -2.6, 1.47, -0.04], ["C", -0.63, -2.94, 0.28], ["Si", 1.78, -0.01, -2.49], ["Si", 2.82, 1.27, -0.03], ["N", -2.43, 1.02, -1.72], ["N", 0.26, 0.46, 3.12], ["N", 3.01, 0.97, -1.73], ["N", -0.48, 2.91, -2.2], ["N", 2.36, -1.63, -2.39]], "-3, not settled": [["N", 0.31, 0.31, -1.92], ["N", -0.9, -1.64, 0.63], ["N", 1.81, 0.38, 0.72], ["N", -1.13, 1.54, 0.73], ["C", -0.64, -2.78, 0.43], ["Si", -0.83, 1.35, -2.46], ["Si", 1.81, 0.17, 2.33], ["Si", -0.95, 1.55, 2.36], ["Si", -2.56, 1.55, -0.06], ["Si", 1.82, 0.09, -2.52], ["N", -2.39, 1.1, -1.74], ["Si", 2.86, 1.37, -0.05], ["N", 0.3, 0.58, 3.11], ["N", 3.06, 1.06, -1.75], ["N", 2.39, -1.53, -2.42], ["N", -0.46, 3.02, -2.23]]}}}, "notes": {"on all the methods": ["Charges from +3 to −3 were calculated, in a supercell of 84 atoms whose images lie 10.9 Å apart. There, at one mean-value k-point, away from Γ, VASP relaxed 122 defect structures with PBEsol, and then, with r²SCAN, the best at each charge that the defect held. A relaxation stops, often at its first step in the second functional, once it is predicted to gain under 4 meV more in the first or 8 meV in the second (16 after its first step), and that gain is counted. One that runs out of steps may have up to 50 meV left. The size correction (after Kumagai and Oba) uses a static permittivity of 5.0 to 8.9 by axis. Of the structures in PBEsol, 48 began from random distortions, at charges of +3, 0, −1 and −3. Where PBEsol left other forms near the best there, the lowest few were relaxed in r²SCAN too. Last, eight in PBEsol began from the best structure of a nearby charge. That stage, with its finds carried to nearby charges, lowered the first supercell's own state by 0.30 eV at +3 and 0.58 eV at +2.", "At a charge of +3 it has moved so far that it is really an interstitial beside a vacancy.", "Only the nearest neighbours are listed, so longer bonds may be left out.", "Every value leaves out spin–orbit coupling, which in r²SCAN hardly changes the host's gap.", "The host was relaxed with its symmetry kept. On a coarser k-mesh that both codes took, VASP's gap with the supercell's PAW files differs from our DFT code's in HSE06 by +0.001 eV (+0.0%), and in DD-RSH-CAM by +0.026 eV (+0.4%).", "DD-RSH-CAM's share of exact exchange comes from the electronic permittivity in r²SCAN, and wasn't made self-consistent. Fitted to the screening in the random-phase approximation on r²SCAN's bands, its inverse range is 1.31 Å⁻¹.", "The search can still miss a lower structure. In 91 settled defects of a random sample, twelve further random starting structures at each charge that they held lowered the least energy at some Fermi level by over 0.1 eV in 11, in r²SCAN's first supercell. The median of those falls was 0.4 eV (17% of the gap), and the largest 1.9 eV. Counting unstable charges too, 27 of 424 states fell by over 0.1 eV. This record's values include no such further random structures.", "At a charge of +3, the stage with random starts replaced the search's earlier state, for a gain of under 0.5 eV. That earlier state didn't go on to any larger supercell or hybrid, where it could be the lower. ", "To scale any error here, 0.1 eV is 1.7% of this crystal's gap in HSE06. The tests and other runs of ours that the methods' notes cite mostly used earlier builds of the programs."], "on r²SCAN": ["Aligned by the mean electrostatic potential, HSE06's valence-band top lies 0.61 eV below r²SCAN's, and its conduction-band bottom 0.23 eV above r²SCAN's, whose gap is 4.94 eV with the supercell's settings. Unless it is said below, a deep level stays put while those edges move, so its depth changes by that edge's shift.", "With r²SCAN, VASP also relaxed the states that are stable or nearly so in a larger supercell, of 168 atoms whose images lie 13.9 Å apart, and corrected them likewise. That changed their energies by −0.32 eV at +3, −0.01 eV at +2, +0.05 eV at +1, −0.20 eV at −1, +0.07 eV at −2 with the hole trapped and +0.22 eV at −3. The results include those changes, while the structures are the first cell's. Any other charge takes the change of the nearest one that was repeated without a trapped carrier. Counting from the valence-band top, the first cell alone gave (+3/−1) unsettled at 1.16 eV; (−1/−2) unsettled at 1.48 eV; (−2/−3) at 3.26 eV. A still larger cell might move (−2/−3) by up to as much again, either way.", "The level (0/−1) isn't settled: at a charge of 0, its hole might trap itself in so polar a crystal, and no distortion that would trap it was calculated. Whatever that state's energy, the charges +1 and −1 cross 0.67 eV above the valence-band top and 5.11 eV below the conduction-band bottom, so the acceptor level is at least that deep. The level (−1/−2) isn't settled, since if the localised hole comes out too deep, it comes out too near the valence band. The crossing (−1/−3) doesn't depend on that, and lies 2.58 eV above the valence-band top. At the level (−2/−3) the hole is localised on and around one N (one with 1 C and 1 Li neighbours). Its energy is taken from the orbital that it empties, in the distorted cell with that orbital filled, since r²SCAN would spread it out, and moves with the valence-band top from r²SCAN to HSE06.", "At a charge of −3, it has 4 N at 1.97 to 2.04 Å, where Si had 4 N at 1.69 to 1.73 Å, and one N atom has moved 0.8 Å away from the defect's site. At a charge of −1, it has 4 N at 1.86 to 2.07 Å, where Si had 4 N at 1.69 to 1.73 Å, and one N atom has moved 1.5 Å off its site, and two N have formed a bond of 1.43 Å. At a charge of +3, it has 3 N at 1.86 to 2.19 Å, where Si had 4 N at 1.69 to 1.73 Å (of which 3 N are now 3.37 to 4.22 Å away), and lies 2.8 Å off the site, and one N atom has moved 1.9 Å off its site, and two N have formed a bond of 1.31 Å. At a charge of −2 the defect has the localised hole. 48% of its orbital is on one N, with 42% on another N nearby. The first N's bond to C, of 1.19 Å, lengthens by 0.02 Å, and its bond to Li, of 1.97 Å, lengthens by 0.09 Å.", "By these energies the crystal can't form from N₂ at 1000 K and 1 bar (−1.03 eV for N), so, of the growths that its competing phases allow, the one that needs the least of that gas is taken, whether or not it is the best. These energies put the crystal 82 meV per atom above its competing phases of other formulas, so it is taken as level with them, which narrows the chemical potentials' range or fixes them.", "At a charge of −2 the defect can capture an electron from the conduction-band bottom, which frees 2.36 eV. The atoms then move, by 1.8 amu^½ Å in mass-weighted distance, and give 0.74 eV to phonons, so the emission peaks at 1.62 eV. That relaxation includes its change of −0.05 eV from the first supercell to the larger one in r²SCAN, since that cell changed the two charges' energies unequally. Of the first supercell's 0.79 eV, 0.31 eV is the correction for the cell's size, mostly for the ions' polarisation beyond it. The motion and its forces are only those within the cell. By the forces that set off that motion, the phonons' mean energy is 111 meV, and so the Huang–Rhys factor is 6.7. That makes the band 0.68 eV wide at half its height in the cold, and 0.69 eV at 300 K. The two states' parabolas cross 0.89 eV up, which is the classical barrier to capture without light. Any error in HSE06's gap passes into these energies. Stiff modes rule the phonons' mean energy, so the Huang–Rhys factor is a lower bound. The electron is taken from its band's edge, though by this method it first traps itself in this crystal, by 1.38 eV, which would lower the zero-phonon line by as much. In our tests of an earlier version of this method in GaN, emission peaks were 0.15 to 0.9 eV too low, or 4 to 26% of its gap.", "These further numbers aren't settled. A state at a charge of 0 isn't counted, since this method can't put a further, loosely held hole on the same footing as the trapped first one. If it is counted, then by r²SCAN's own states, at +3, +2, +1, 0, −1, −2 and −3, without the trapped one, (+3/0) lies 1.13 eV above the valence-band top, and (0/−1) lies 1.38 eV above the valence-band top.", "By this method a hole also traps itself in the perfect crystal, by 0.30 eV, so no more than the rest of its depth binds it to the defect. Whether a charge more positive than 0 is stable isn't known, since that turns on an energy that this method can't give.", "These numbers aren't settled, and are only for information. The charges that came out stable are +3, −1, −2 and −3. With the Fermi level at the valence-band top, the formation energy came out at 2.71 eV at a charge of +3, 4.44 eV at +2, 6.14 eV at +1 and 7.22 eV or less at 0. A bound isn't a run's energy, but that of the next charge with a weakly bound carrier added. Counted from the valence-band top, the runs put the level (+3/−1) at 1.19 eV and the level (−1/−2) at 1.75 eV.", "With the Fermi level less than 1.56 eV below the conduction-band bottom its energy is below zero, so it would form until it had pushed the Fermi level back. No growth is in equilibrium with so unstable a crystal. ", "The size correction reaches 2.8 eV in the first supercell, so the energy at a charge of −3 is less sure. HSE06 often makes so wide a gap too narrow, by a few tenths of an eV or, in the widest, by over 2 eV, so levels may lie further from one edge or both than is given, and one just inside the true gap may be missed. The edges' error also passes into the formation energies of charged states, and of those with a shallow or localised carrier.", "The chemical potentials rest on energies at 0 K in r²SCAN, by our DFT code, of the elements, the host and any competing phases, each relaxed within its symmetry and searched for lower magnetic states in small cells. Those phases were picked from lists of known and predicted crystals by earlier calculations and learned potentials' estimates, so one may have been missed. Unmeasured cells that seem to be only the host with a little of the guest weren't counted.", "The formation energy depends only on the difference between the two chemical potentials, and other pairs may give the same.", "This Li has no valence electron left to give once the defect's charge is −3, so at −1 and +3 the further holes are on the host's atoms."], "on HSE06": ["Our DFT code then relaxed the perfect cell and eight of the defect's structures in HSE06, on the same lattice. The perfect cell's atoms moved by up to 0.01 Å, which gained 0.07 eV, and the defect's structures were given the same moves beforehand. The valence-band top and the gap of 5.78 eV are HSE06's by our DFT code for the crystal's own cell, whose atoms were relaxed likewise, but on a k-mesh and with its symmetry kept. That widened the gap by 0.01 eV.", "At each structure's end our DFT code searched for a lower electronic state, with the net spin free. The atoms were held in that search, so it can miss a state that is lower only once they have moved. For the states that count it found none more than 0.03 eV lower.", "With r²SCAN, VASP also relaxed the states that are stable or nearly so in a larger supercell, of 168 atoms whose images lie 13.9 Å apart, and corrected them likewise. That changed their energies by −0.32 eV at +3, −0.01 eV at +2, +0.05 eV at +1, −0.20 eV at −1, +0.07 eV at −2 and +0.22 eV at −3. HSE06 wasn't run in that cell, and its energies at those charges are given the same changes. A still larger cell might move a level by up to as much again, either way. Any other charge takes the change of the nearest one that was repeated without a trapped carrier. Where its own hole is spread and not trapped, that state takes the change of the one without it.", "As the Fermi level rises through the gap, the defect's charge seems to go from +3 to −1, then −3. (+3/−1) isn't settled: at a charge of 0, its hole might trap itself in so polar a crystal, and no distortion that would trap it was calculated. Whatever that state's energy, the charges +1 and −1 cross 0.72 eV above the valence-band top and 5.06 eV below the conduction-band bottom, so the acceptor level is at least that deep. The charge of +3 may not be stable at all, since the state at a charge of 0 may lie lower. (−1/−3) lies 2.56 eV above the valence-band top and 3.22 eV below the conduction-band bottom. It takes more than one electron at once, but there the charge −2 lies 0.05 eV higher, so near that a negative U isn't shown.", "Counting from the valence-band top, the study from r²SCAN's energies, in HSE06's gap of 5.77 eV on r²SCAN's structure, has (+3/−1) unsettled at 1.19 eV; (−1/−2) unsettled at 1.75 eV; (−2/−3) at 3.41 eV. That study's energy at a charge of −2 isn't plain r²SCAN's, whose self-interaction tends to spread a carrier. The trapped hole's energy is taken from its orbital, as calculated in the same structure without that carrier. Not all of that study's levels are settled.", "At a charge of −3, it has 4 N at 1.96 to 2.03 Å, where Si had 4 N at 1.69 to 1.73 Å, and one N atom has moved 0.8 Å away from the defect's site. At a charge of −1, it has 4 N at 1.84 to 2.07 Å, where Si had 4 N at 1.69 to 1.73 Å, and one N atom has moved 1.5 Å off its site, and two N have formed a bond of 1.42 Å. At a charge of +3, it has 3 N at 1.85 to 2.19 Å, where Si had 4 N at 1.69 to 1.73 Å (of which 3 N are now 3.43 to 4.25 Å away), and lies 2.8 Å off the site, and one N atom has moved 1.9 Å off its site, and two N have formed a bond of 1.29 Å.", "The defect's own relaxation in HSE06 gained 0.05 eV at +3, 0.04 eV at +2, 0.08 eV at +1, 0.03 eV at −1, 0.02 eV at −2 and 0.02 eV at −3. With self-interaction taken out, the study in r²SCAN traps a hole 3.41 eV from the valence-band top, at a charge of −2. Methods can differ by half an eV or more on such a carrier, even on one structure.", "The following capture's numbers are only for information, and aren't settled, since one of its two states isn't counted as stable. At a charge of −1 the defect can capture an electron from the conduction-band bottom, which frees 3.17 eV. Its luminescence isn't settled, since the larger supercell changed its two charges' energies unequally, and gave no relaxation energy that applies to it, so these numbers are only for information. The atoms then rearrange, by 10.2 amu^½ Å in mass-weighted distance, and give 4.01 eV to phonons, which is more than that, so it gives off no light. Of that relaxation, 0.13 eV is the correction for the cell's size, mostly for the ions' polarisation beyond it. The motion and its forces are only those within the cell. An atom moves by 1.5 Å or more, even to the nearest copy of the final structure. By the forces that set off that motion, the phonons' mean energy is 51 meV, and so the Huang–Rhys factor is 79. The two states' parabolas cross 0.04 eV up, which is the classical barrier to capture without light. Any error in HSE06's gap passes into these energies. This capture is at the level (−1/−2), 2.61 eV above the valence-band top and 3.17 eV below the conduction-band bottom. That isn't among the levels above, since the state at a charge of −2 misses being stable by 0.05 eV where it comes nearest. In that state, with one unpaired electron and 86% of the atoms' spin on two N, it has 4 N at 1.92 to 2.07 Å, where Si had 4 N at 1.69 to 1.73 Å, and one N atom has moved 0.7 Å away from the defect's site.", "These further numbers aren't settled. A state at a charge of 0 isn't counted, since a carrier is held only weakly or loosely, and a distortion that wasn't calculated might trap it. If it is counted, then by HSE06's own states, at +3, +2, +1, 0, −1, −2 and −3, the metastable (0/−1) lies 1.20 eV above the valence-band top, (+3/−1) lies 1.27 eV above the valence-band top and the uncounted state at a charge of 0 misses being stable by 0.07 eV.", "HSE06 often makes so wide a gap too narrow, by a few tenths of an eV or, in the widest, by over 2 eV, so levels may lie further from one edge or both than is given, and one just inside the true gap may be missed.", "This Li has no valence electron left to give once the defect's charge is −3, so at −1 and +3 the further holes are on the host's atoms."], "on DD-RSH-CAM": ["Our DFT code then relaxed the perfect cell and ten of the defect's structures in DD-RSH-CAM, on the same lattice. The perfect cell's atoms moved by up to 0.05 Å, which gained 0.35 eV, and the defect's structures were given the same moves beforehand. The valence-band top and the gap of 7.46 eV are DD-RSH-CAM's by our DFT code for the crystal's own cell, whose atoms were relaxed likewise, but on a k-mesh and with its symmetry kept. That widened the gap by 0.04 eV. DD-RSH-CAM's share of exact exchange falls from 100% at short range to 30% at long range, which is the inverse of the crystal's electronic permittivity, and is half way between at 0.4 Å.", "At each structure's end our DFT code searched for a lower electronic state, with the net spin free. The atoms were held in that search, so it can miss a state that is lower only once they have moved. For the states that count it found none more than 0.03 eV lower.", "At a charge of −1 the defect was also relaxed from this hybrid's state at a charge of −2, with a further hole put on another N nearby, which gave the state that counts, whose gain on relaxing is from there. It takes the larger supercell's change at −2, whatever is said of its own charge. At a charge of 0 the defect was also relaxed from this hybrid's state at a charge of −1, with a further hole put on another N nearby, which gave the state that counts, whose gain on relaxing is from there. It takes the larger supercell's change at −1, whatever is said of its own charge.", "With r²SCAN, VASP also relaxed the states that are stable or nearly so in a larger supercell, of 168 atoms whose images lie 13.9 Å apart, and corrected them likewise. That changed their energies by −0.32 eV at +3, −0.01 eV at +2, +0.05 eV at +1, −0.20 eV at −1, +0.07 eV at −2 and +0.22 eV at −3. DD-RSH-CAM wasn't run in that cell, and its energies at those charges are given the same changes. A still larger cell might move a level by up to as much again, either way. Any other charge takes the change of the nearest one that was repeated without a trapped carrier. Where its own hole is spread and not trapped, that state takes the change of the one without it.", "As the Fermi level rises through the gap, the defect's charge goes from +3 to 0, then −1, then −2, then −3. (+3/0) lies 2.16 eV above the valence-band top and 5.30 eV below the conduction-band bottom. It takes more than one electron at once (negative U), and there the charge +2 lies 0.35 eV higher and +1 lies 0.72 eV higher. (0/−1) lies 2.45 eV above the valence-band top and 5.01 eV below the conduction-band bottom. (−1/−2) lies 2.93 eV above the valence-band top and 4.53 eV below the conduction-band bottom. (−2/−3) lies 3.55 eV above the valence-band top and 3.90 eV below the conduction-band bottom.", "Counting from the valence-band top, the study from r²SCAN's energies, in HSE06's gap of 5.8 eV, has (+3/−1) unsettled at 1.19 eV; (−1/−2) unsettled at 1.75 eV; (−2/−3) at 3.41 eV. That puts (−2/−3) 2.36 eV below HSE06's conduction-band bottom. That study's energy at a charge of −2 isn't plain r²SCAN's, whose self-interaction tends to spread a carrier. The trapped hole's energy is taken from its orbital, as calculated in the same structure without that carrier. Not all of that study's levels are settled.", "At a charge of −3, it has 4 N at 1.96 to 2.00 Å, where Si had 4 N at 1.69 to 1.73 Å. At a charge of −2, with one unpaired electron and 87% of the atoms' spin on two N, it has 4 N at 1.91 to 2.10 Å, where Si had 4 N at 1.69 to 1.73 Å. At a charge of −1, with two unpaired electrons and 81% of the atoms' spin on three N, it has 4 N at 1.90 to 2.02 Å, where Si had 4 N at 1.69 to 1.73 Å. At a charge of 0, with three unpaired electrons and 80% of the atoms' spin on four N, it has 4 N at 1.87 to 1.99 Å, where Si had 4 N at 1.69 to 1.73 Å. At a charge of +3, it has 3 N at 1.83 to 2.19 Å, where Si had 4 N at 1.69 to 1.73 Å (of which 3 N are now 3.52 to 4.33 Å away), and lies 2.9 Å off the site, and one N atom has moved 1.9 Å off its site, and two N have formed a bond of 1.27 Å.", "At a charge of +1 it can rearrange, but the best such structure that was found misses being stable by 0.72 eV where it comes nearest: it has 2 N at 1.84 to 1.89 Å, where Si had 4 N at 1.69 to 1.73 Å (of which 2 N are now 2.93 to 3.38 Å away), and lies 1.6 Å off the site, and one N atom has moved 1.4 Å off its site, and two N have formed a bond of 1.23 Å.", "The defect's own relaxation in DD-RSH-CAM gained 0.34 eV at +3, 0.28 eV at +2, 0.69 eV at +1, 0.41 eV at 0, 0.32 eV at −1, 0.13 eV at −2 and 0.13 eV at −3. With self-interaction taken out, the study in r²SCAN traps a hole 3.41 eV from the valence-band top, at a charge of −2. Methods can differ by half an eV or more on such a carrier, even on one structure.", "At a charge of −2 the defect can capture an electron from the conduction-band bottom, which frees 3.90 eV. The atoms then move, by 1.6 amu^½ Å in mass-weighted distance, and give 0.82 eV to phonons, so the emission peaks at 3.09 eV. Of that relaxation, 0.25 eV is the correction for the cell's size, mostly for the ions' polarisation beyond it. The motion and its forces are only those within the cell. By the forces that set off that motion, the phonons' mean energy is 115 meV, and so the Huang–Rhys factor is 7.1. That makes the band 0.72 eV wide at half its height in the cold, and 0.73 eV at 300 K. The two states' parabolas cross 2.9 eV up, which is the classical barrier to capture without light. Any error in DD-RSH-CAM's gap passes into these energies. Stiff modes rule the phonons' mean energy, so the Huang–Rhys factor is a lower bound. This hybrid's light, as it's calculated here, wasn't checked against measurement.", "The search can miss holes that are trapped on separate anions, and the hybrid was given a further start for them only where its notes say so, on one choice of atoms. So a state with several holes may lie lower than any here, by some tenths of an eV or more, which would move or add levels on the valence band's side.", "A further hole began with its spin parallel to the others. ", "This Li has no valence electron left to give once the defect's charge is −3, so at +3 the further holes are on the host's atoms."]}, "run_times": ["HSE06 single point, with a search for lower states, in our DFT code, 2 runs (84 atoms): 214 to 345 s each on 8 vCPUs (AMD EPYC).", "HSE06 relaxation, with a search for lower states, in our DFT code, 9 runs (84 atoms): 197 to 1,078 s each on 8 vCPUs (AMD EPYC, Intel Xeon).", "HSE06 band edges of the host in our DFT code (14 atoms): 15 s on 16 vCPUs (AMD EPYC).", "HSE06 relaxation of the host's own cell in our DFT code (14 atoms): 46 s on 8 vCPUs (Intel Xeon).", "HSE06 band edges of the host in our DFT code (14 atoms): 40 s on 8 vCPUs (AMD EPYC).", "DD-RSH-CAM single point, with a search for lower states, in our DFT code, 2 runs (84 atoms): 169 to 345 s each on 8 vCPUs (AMD EPYC).", "DD-RSH-CAM relaxation, with a search for lower states, in our DFT code, 12 runs (84 atoms): 413 to 4,708 s each on 8 vCPUs (AMD EPYC, Intel Xeon).", "DD-RSH-CAM band edges of the host in our DFT code (14 atoms): 22 s on 16 vCPUs (AMD EPYC).", "DD-RSH-CAM relaxation of the host's own cell in our DFT code (14 atoms): 86 s on 8 vCPUs (AMD EPYC).", "DD-RSH-CAM band edges of the host in our DFT code (14 atoms): 120 s on 8 vCPUs (Intel Xeon).", "HSE06 single point of a reference in our DFT code, 2 runs (1 to 2 atoms): 13 to 15 s each on 8 vCPUs (AMD EPYC, Intel Xeon).", "r²SCAN single point, with a search for lower states, in our DFT code, 5 runs (84 atoms): 34 to 92 s each on 8 vCPUs (AMD EPYC, Intel Xeon).", "r²SCAN single point of a reference in our DFT code, 2 runs (1 to 2 atoms): 3 to 6 s each on 8 vCPUs (AMD EPYC, Intel Xeon)."]}